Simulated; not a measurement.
{"formula": "BiSc2MoO8", "space_group": "Cmmm", "property": "optical response and colour of a metal", "method": {"name": "r²SCAN", "program": "dft", "known_error": "In our tests on 21 metals, its reflectance near 633 nm missed the measured one by 4 percentage points in the median, but by 19 to 28 in copper, TiN and AuAl₂, and in an earlier test by 38 in VN."}, "notes": ["The spectrum is that of independent particles, without local fields or spin–orbit coupling. The free electrons' damping isn't calculated, but taken as 0.1 eV. The transitions between bands are smeared by 0.1 eV, and their lifetimes, which would smooth peaks and dips, are left out.", "A reflectance is a flat surface's at normal incidence, and the colour is that of its mirror reflection in daylight. They and ε are means over polarisations. The film is free-standing and has that mean ε, and the sunlight is AM1.5G. The sphere is far smaller than the wavelength, and a value for a range is a mean over photon energy.", "Correlation, which makes the electrons of a narrow d band heavier, is left out, so the real plasma energies are probably lower.", "The lowest plasmon is taken as the first energy at which ε₁ rises through zero with an ε₂ under 2, or under 5 if that zero is sharp. The strongest peak of energy loss can lie far higher."], "structure": {"cell": {"a": 6.711, "b": 6.867, "c": 6.477}, "sites": [["Bi", "2a", 0, 0, 0], ["Sc", "4l", 0, 0.5, 0.256], ["Mo", "2d", 0, 0, 0.5], ["O", "4g", 0.3158, 0, 0], ["O", "4h", 0.286, 0, 0.5], ["O", "8n", 0, 0.1909, 0.2804]], "relaxed_in": "r²SCAN", "starting_structure": "a calculated one from the Alexandria database"}, "values": {"unscreened_plasma_energy_of_free_electrons_eV": 2.76, "least_unscreened_plasma_energy_over_polarisations_eV": 0.12, "polarisation_of_plasmon_and_onset": "along c", "lowest_plasmon_eV": 1.43, "interband_onset_eV": 1.73, "width_of_clear_window_above_plasmon_eV": 0.3, "reflectance_percent": {"450 nm": 22, "550 nm": 21, "633 nm": 18, "650 nm": 17}, "permittivity_at_633_nm": {"ε1": 5.8, "ε2": 1.1}, "interband_ε2": {"0.5 eV": 0.0, "0.75 eV": 0.0, "1 eV": 0.0, "1.25 eV": 0.01, "1.5 eV": 0.07, "2 eV": 1.1, "3 eV": 2.7, "5 eV": 2.5}, "colour_CIELAB": {"L*": 52, "a*": -4, "b*": -3, "C*": 5}, "sunlight_absorbed_by_an_opaque_piece_percent": 73, "daylight_through_a_10_nm_film_percent": 77, "width_of_hyperbolic_range_eV": 1.08, "absorption_of_a_small_sphere_in_water_um2_per_um3": {"400 to 700 nm": 5.7, "700 to 1350 nm": 8.6}, "mean_interband_ε2_from_800_to_2500_nm": 0.01}, "ground_state": {"method": "r²SCAN", "program": "dft", "energy_above_hull_meV_per_atom": 103, "magnetic_order": "none"}, "notes_on_the_results": {"notes": ["The free electrons' plasma energy is 2.76 eV (2.6 along a, 0.1 along b and 4.0 along c). The plasmon is given for light polarised along c, where the crystal conducts best. With the transitions between bands, the lowest plasmon lies at 1.43 eV, where that polarisation's ε₁ rises through zero and ε₂, with the free electrons' part, is 0.63. By axis, the lowest plasmons are: 0.98 eV along a, none under 8 eV along b and 1.43 eV along c.", "Up to 8 eV, the mean ε₂ of the transitions between bands has local peaks of 8.8 at 3.8 eV and 5.1 at 6.2 eV. For light polarised along c, the ε₂ of the transitions between bands first reaches 1 at 1.73 eV. It stays under 1 from the plasmon up to 1.73 eV, which is a clear window of 0.30 eV.", "At 633 nm, depending on the polarisation, it reflects 21% along a, 18% along b and 14% along c, a contrast of 6 points by the unrounded values.", "Between 0.5 and 5 eV, a small sphere of it in water absorbs with its most prominent peak at 1.22 eV, where its cross-section for each volume is 49 μm² per μm³ and ε is −3.4 + 0.88i for the polarisation that absorbs most. The sphere's plasmon needs ε₁ near −3.5 and a small ε₂.", "From 0.3 eV, the lowest energy that is looked at, to 1.38 eV the crystal is hyperbolic: ε₁ is negative for one polarisation and positive for another, and in both larger in size than ε₂. The loss matters least at 0.87 eV, where ε is −2.0 + 1.0i along a, 5.4 + 0.00i along b and −14 + 2.4i along c. Its upper end is set by the negative ε₁, and just beyond it ε is −0.62 + 0.65i along c."]}, "run_times": {"this_property": ["r²SCAN single point with independent-particle optics (12 atoms, 392 k-points, 196-point k-mesh for the optics, 113 bands, k·p interpolation between the k-points): 2.1 min on 4 vCPUs (Intel Xeon)."]}}